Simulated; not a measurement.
{"formula": "FeCr2TiO6", "space_group": "P1", "property": "electronic permittivity and Born charges", "method": {"name": "HSE06 perturbation theory, with the ions held, on the structure from r²SCAN+U (U = 2.5 eV on Fe, 1 eV on Cr and 1.4 eV on Ti), in its magnetic order", "program": "dft", "known_error": "In our tests of HSE06 on 15 magnetic insulators, beside four in which it gave no value or didn't finish, the electronic permittivity was typically 6% from the measured one, and no crystal's mean error was much over 10%, except in two compounds of Eu, whose values were 20 and 51% too high."}, "notes": ["The indices and the reflectance, at normal incidence, hold well below the gap and above the vibrations, and the polarisability is by Clausius and Mossotti's relation. A single permittivity is a mean over directions, and the single index and the reflectance follow from the mean electronic permittivity. The principal indices are listed lowest first, and the birefringence is their spread.", "Tensors have x along a and y in the plane of a and b, and a Born tensor is that of the atom at its site's listed position, with a row for each direction of the field. An element's sites are numbered in the structure's order.", "The structure's stability wasn't tested in HSE06.", "The remaining notes are on the crystal's structure and ground state.", "In our tests on oxides, the gap in r²SCAN with a U missed measured ones by 0.5 eV on average, and was about as often too wide as too narrow.", "r²SCAN+U can choose the wrong magnetic order, or give one to a crystal that really has none.", "With a U, an order of the d orbitals can distort a crystal far more than it really does."], "caution": "The crystal's structure or ground state is in some doubt; see the notes after the results.", "values": {"electronic_permittivity": 5.39, "refractive_index": 2.32, "principal_refractive_indices": [2.294, 2.318, 2.355], "birefringence": 0.061, "reflectance_below_the_gap": 0.158, "electronic_polarisability_Å3_per_formula_unit": 14.4, "electronic_permittivity_tensor": [[5.5, 0.01, -0.1], [0.01, 5.36, 0.04], [-0.1, 0.04, 5.32]], "born_charges_e": [{"site": "Fe", "mean": 2.51, "tensor": [[2.77, 0.18, 0.14], [-0.29, 2.22, 0.01], [0.22, 0.12, 2.53]]}, {"site": "Cr1", "mean": 3.4, "tensor": [[3.06, -0.08, -0.1], [0.03, 3.13, 0.01], [-0.02, -0.15, 4.0]]}, {"site": "Cr2", "mean": 3.27, "tensor": [[3.53, -0.05, 0.04], [0.13, 3.48, -0.03], [-0.04, 0.06, 2.8]]}, {"site": "Ti", "mean": 5.22, "tensor": [[5.56, -0.1, 0.02], [0.09, 5.43, 0.11], [-0.07, 0.07, 4.66]]}, {"site": "O1", "mean": -2.31, "tensor": [[-2.82, 0.43, -0.18], [0.37, -1.76, 0.52], [-0.2, 0.55, -2.34]]}, {"site": "O2", "mean": -2.48, "tensor": [[-2.59, 0.38, 0.12], [0.42, -2.6, 0.97], [0.05, 1.16, -2.26]]}, {"site": "O3", "mean": -2.28, "tensor": [[-2.34, -0.59, 0.53], [-0.6, -2.07, -0.19], [0.56, -0.25, -2.44]]}, {"site": "O4", "mean": -2.47, "tensor": [[-2.21, -0.26, -0.89], [-0.23, -2.97, -0.4], [-1.08, -0.58, -2.23]]}, {"site": "O5", "mean": -2.37, "tensor": [[-1.92, 0.25, -0.5], [0.24, -2.76, -0.39], [-0.54, -0.37, -2.45]]}, {"site": "O6", "mean": -2.48, "tensor": [[-3.05, -0.15, 0.82], [-0.17, -2.1, -0.59], [1.12, -0.61, -2.28]]}]}, "structure": {"cell": {"a": 5.038, "b": 5.055, "c": 5.404, "alpha": 62.57, "beta": 62.73, "gamma": 60.21}, "sites": [["Fe", "1a", 0, 0, 0], ["Cr", "1a", 0.2956, 0.2964, 0.1195], ["Cr", "1a", 0.7942, 0.7945, 0.6225], ["Ti", "1a", 0.4947, 0.4991, 0.5145], ["O", "1a", 0.0928, 0.4162, 0.8236], ["O", "1a", 0.2013, 0.8897, 0.3395], ["O", "1a", 0.417, 0.6742, 0.8289], ["O", "1a", 0.5688, 0.2026, 0.3475], ["O", "1a", 0.678, 0.0886, 0.829], ["O", "1a", 0.8884, 0.5675, 0.3465]], "relaxed_in": "r²SCAN+U (U = 2.5 eV on Fe, 1 eV on Cr and 1.4 eV on Ti)", "starting_structure": "a calculated one from the Alexandria database"}, "ground_state": {"method": "r²SCAN+U", "program": "dft", "energy_above_hull_meV_per_atom": 48, "magnetic_order": "ferrimagnetic"}, "notes_on_the_results": {"notes": ["The remaining notes are on the crystal's structure and ground state.", "The crystal's structure is within 0.1 Å of space group R3.", "The crystal's relaxation began in space group R3 with 10 atoms in the primitive cell, and didn't keep that symmetry."]}, "run_times": {"this_property": ["HSE06 single point (10 atoms, 48 k-points, spin-polarised): 13 min on 16 vCPUs (Intel Xeon).", "HSE06 DFPT permittivity and Born charges with their ground state (10 atoms, 48 k-points, 192-point k-mesh for the field's response in a reduced basis, 384-point k-mesh for the sum of the electric susceptibility, 3×3×3 k-mesh for the exact exchange in that response, spin-polarised): 2.2 h on 16 vCPUs (Intel Xeon).", "Together these used 38 vCPU-hours."]}}